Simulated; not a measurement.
{"formula": "BaGeSi3O9", "space_group": "P-6c2", "property": "Seebeck coefficient against doping and temperature", "of": {"carriers": "holes"}, "method": {"name": "Boltzmann equation at a constant relaxation time, on r²SCAN's bands with spin–orbit coupling", "program": "The DFT code and BoltzTraP2 26.3.1", "known_error": "In our only tests with gaps over 1 eV in r²SCAN, on three oxides and TiCoSb, whose gaps reach 2.2 eV, it fell short of all 14 measured coefficients, typically by a third. Our checks add no k-points between the lines that a note describes, so a value can occasionally be off by several times what they show, above all where many bands cross near an edge, as in a supercell."}, "notes": ["Each mass is that of one parabolic band with as many holes and the same conductivity or Seebeck coefficient.", "The values without an axis are for grains of all orientations side by side.", "While one sign of carrier conducts, the coefficient depends on how the relaxation time changes with energy, and not on its length. The second set of values has scattering in proportion to the density of states, which in doped crystals missed measurements by more, nearly always falling short, and sometimes had the wrong sign.", "Doping only moves the Fermi level in the static crystal's bands, which is crude at 10²¹ per cm³. Phonon drag and polarons are left out, and whether the crystal can be so doped or so heated isn't calculated.", "The remaining notes are on the crystal's structure and ground state.", "The gap in r²SCAN is typically 20 to 30% too narrow, by our tests."], "caution": "Some of these results are doubtful; see the notes after them.", "structure": {"cell": {"a": 6.599, "c": 9.572}, "sites": [["Ba", "2a", 0, 0, 0], ["Ge", "2c", "1/3", "2/3", 0], ["Si", "6k", 0.4529, 0.039, 0.25], ["O", "6k", 0.4075, 0.2635, 0.25], ["O", "12l", 0.1013, 0.4281, 0.1097]], "relaxed_in": "r²SCAN", "starting_structure": "a calculated one from the Materials Cloud three-dimensional crystals database, as copied in the data set Massive Atomic Diversity"}, "values": {"net_doping_per_cm3": [1e+18, 1e+19, 1e+20, 1e+21], "seebeck_coefficient_microvolt_per_K": {"300 K": [697, 499, 300, 105], "600 K": [759, 561, 362, 168], "900 K": [798, 600, 402, 206]}, "seebeck_coefficient_with_scattering_by_density_of_states_microvolt_per_K": {"300 K": [696, 498, 299, 99], "600 K": [740, 541, 342, 140], "900 K": [768, 570, 371, 171]}, "seebeck_coefficient_by_axis_microvolt_per_K": {"a": {"300 K": [684, 485, 286, 87], "600 K": [734, 535, 337, 139], "900 K": [769, 571, 372, 175]}, "c": {"300 K": [704, 505, 307, 112], "600 K": [768, 570, 372, 178], "900 K": [807, 609, 410, 214]}}, "conductivity_over_relaxation_time_1e18_per_ohm_m_s": {"300 K": [0.0098, 0.098, 0.97, 9.1], "600 K": [0.0087, 0.087, 0.86, 8.1], "900 K": [0.0075, 0.075, 0.75, 7.1]}, "conductivity_over_relaxation_time_by_axis_1e18_per_ohm_m_s": {"a": {"300 K": [0.0046, 0.045, 0.45, 3.8], "600 K": [0.0035, 0.034, 0.34, 2.9], "900 K": [0.0026, 0.026, 0.26, 2.3]}, "c": {"300 K": [0.02, 0.2, 2.0, 20], "600 K": [0.019, 0.19, 1.9, 18], "900 K": [0.017, 0.17, 1.7, 17]}}, "fermi_level_below_the_valence_band_top_eV": {"300 K": [-0.16, -0.1, -0.04, 0.05], "600 K": [-0.36, -0.24, -0.12, 0.03], "900 K": [-0.57, -0.39, -0.21, -0.02]}, "conductivity_mass_in_electron_masses": {"300 K": [2.9, 2.9, 2.9, 3.1], "600 K": [3.3, 3.3, 3.3, 3.5], "900 K": [3.8, 3.8, 3.8, 4.0]}, "seebeck_mass_in_electron_masses": {"300 K": [4.9, 4.8, 4.7, 3.8], "600 K": [3.9, 3.9, 3.9, 3.6], "900 K": [3.5, 3.5, 3.5, 3.4]}, "highest_power_factor_over_relaxation_time_1e10_W_per_m_K2_s": {"300 K": 12, "600 K": 23, "900 K": 30}, "doping_at_that_power_factor_per_cm3": {"300 K": 4e+20, "600 K": 1e+21, "900 K": 1e+21}, "seebeck_coefficient_at_that_power_factor_microvolt_per_K": {"300 K": 175, "600 K": 171, "900 K": 206}, "gap_of_these_bands_eV": 4.84}, "ground_state": {"method": "r²SCAN", "program": "dft", "energy_above_hull_meV_per_atom": 0, "magnetic_order": "none"}, "notes_on_the_results": {"notes": ["The bands have a gap of 4.84 eV, against a gap of 4.84 eV without spin–orbit coupling.", "Within 0.3 eV of their top, the valence bands have maxima at M (one valley), at K (2 valleys, 0.14 eV lower), at Γ (one valley, 0.23 eV lower) and at L (one valley, with one spin, 0.26 eV lower). Valleys with a barrier of under 15 meV between them count as one. Where the coupling parts the spins, a valley that is named for a point may lie beside it. Where two bands cross, the interpolation can make the crossing look like a valley.", "The sums count the calculated bands' states within 1.2 eV of the band edges, with BoltzTraP2's limit on the Fermi function's argument (fd._FD_XMAX) set to 60. For the second set, our script finds the mean squared velocity at each energy in bins of 0.005 meV, on up to eight randomly shifted k-meshes.", "BoltzTraP2 interpolated the bands from 207 k-points that symmetry leaves distinct, and misses further points near the edges by about 1 meV. The crystal's lattice planes lie up to 9.6 Å apart, so each k-point near a band edge was put on a line of 16 across the zone, at right angles to those planes. As a check, the sums were repeated with lines of half as many, and with a Fourier series that is smoother from one line to the next, each time with other random shifts. That changes the given tables of Seebeck coefficients and conductivities by 2% or less, with a coefficient's size taken as at least 86 μV/K and at most 500.", "The highest power factor is sought among the dopings of 10¹⁷ to 10²¹ per cm³ that give the coefficient the carriers' own sign, and leave the Fermi level within 0.5 eV of the gap. At 900 K it is still rising at one of those limits."]}, "run_times": {"this_property": ["r²SCAN+SOC single point with band energies, 4 runs (28 atoms, 48 k-points): from 30 s (bands at 10 k-points) to 13 min (bands at 123 k-points) on 16 vCPUs, summing to 17 min.", "BoltzTraP2, band interpolation and Boltzmann transport, 3 runs (28 atoms, 26 bands): from 78 s (207 irreducible k-points) to 86 s (139 irreducible k-points) on 4 vCPUs (AMD EPYC), summing to 4.1 min.", "BoltzTraP2, band interpolation and search for valleys (28 atoms, 26 bands, 90 irreducible k-points): 4 s on 4 vCPUs (AMD EPYC).", "Together these used 4.9 vCPU-hours."]}}